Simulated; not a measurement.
{"formula": "BaAu2SnTe4", "space_group": "I222", "property": "effective masses", "method": {"name": "r²SCAN+rVV10 without spin–orbit coupling or phonons, as the bare bands' conductivity masses, averaged over each edge's carriers at 300 K", "program": "The DFT code and BoltzTraP2 26.3.1", "known_error": "Our tests don't cover masses that fail their checks, or that are from a gap under 0.1 eV."}, "notes": ["The remaining notes are on the crystal's structure and ground state.", "The ground state's two gaps alone don't show whether spin–orbit coupling has inverted the bands.", "Without spin–orbit coupling, a narrow gap in r²SCAN+rVV10 of a compound of Sb, Te, Hg or Tl can be too wide as well as too narrow."], "caution": "Some of these results are doubtful; see the notes after them.", "values": {"electron_mass_mₑ": null, "hole_mass_mₑ": null}, "structure": {"cell": {"a": 7.363, "b": 8.464, "c": 8.786}, "sites": [["Ba", "2a", 0, 0, 0], ["Au", "4j", 0, 0.5, 0.167], ["Sn", "2c", 0, 0, 0.5], ["Te", "8k", 0.2199, 0.1892, 0.3184]], "relaxed_in": "r²SCAN+rVV10", "starting_structure": "a calculated one from the Alexandria database"}, "ground_state": {"method": "r²SCAN+rVV10", "program": "dft", "energy_above_hull_meV_per_atom": 37, "magnetic_order": "none"}, "notes_on_the_results": {"notes": ["Carrier masses, by BoltzTraP2 on the DFT code's bands in r²SCAN+rVV10 without spin–orbit coupling, whose gap is 0.09 eV. They are averaged over the carriers in all of a band edge's valleys at 300 K, with one relaxation time. Below, k is in the reciprocal axes of the conventional cell. The figures in these notes are only a guide, and aren't given as values.", "Electrons, whose edge lies at the zone-boundary point k = (0, 0, 1): 0.29 mₑ along a, 0.29 along c and 0.37 along b, with a harmonic mean of 0.31. Their density-of-states mass, with all bands and valleys, is 0.30 mₑ. At the edge's own wavevector, the next band lies 1.85 eV higher. Among the states within 0.1 eV of the edge, that vertical distance falls to about 1.77 eV.", "Holes, whose edge lies at the zone-boundary point k = (0, 0, 1): 0.25 mₑ along b, 0.45 along c and 2.12 along a, with a harmonic mean of 0.44. Their density-of-states mass, with all bands and valleys, is 0.67 mₑ. At the edge's own wavevector, the next band lies 1.03 eV lower. Among the states within 0.1 eV of the edge, that vertical distance falls to about 0.93 eV.", "With a gap under 0.1 eV the masses are unsure, since a slight error in the levels could close it, or change a light mass greatly."]}, "run_times": {"this_property": ["r²SCAN+rVV10 single point with band energies (8 atoms, 96 k-points, bands at 38 k-points): 29 s on 4 vCPUs (AMD EPYC).", "r²SCAN+rVV10 single point with band energies, 5 runs (8 atoms, 96 k-points): from 17 s (bands at 89 k-points) to 25 s (bands at 320 k-points) on 16 vCPUs (AMD EPYC), summing to 1.7 min.", "BoltzTraP2, band interpolation and Boltzmann transport (8 atoms, 2 bands, 430 irreducible k-points): 12 s on 4 vCPUs (Intel Xeon).", "Together these used 30 vCPU-minutes."]}}